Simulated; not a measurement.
{"formula": "Sc2Ge2O7", "space_group": "C2/m", "property": "point defect", "of": {"defect": "Fe on Sc's site"}, "method": {"name": "HSE06 supercell at one k-point, with the atoms held where r²SCAN left them after a search in PBEsol, and corrected for its size", "program": "VASP 6.6.1, with our DFT code for the band gap and the permittivities, and pydefect 0.10.1 for the correction", "known_error": "Twelve levels of V to Ni in five semiconductors, none an oxide or halide, lay 0.2 eV too near the valence band on average and up to 0.75."}, "notes": ["Charges from +3 to −3 were calculated, in a supercell of 66 atoms whose images lie 9.8 Å apart. There, at one mean-value k-point, away from Γ, VASP relaxed 36 defect structures with PBEsol, and then, with r²SCAN, the best at each charge that the defect held. A relaxation stops, often at its first step in the second functional, once it is predicted to gain under 4 meV more in the first or 8 meV in the second, and that gain is counted. One that runs out of steps may have up to 50 meV left. The size correction (after Kumagai and Oba) uses a static permittivity of 12 to 43 by axis.", "Only the nearest neighbours are listed, so longer bonds may be left out.", "The remaining notes are on the crystal's structure and ground state.", "The gap in r²SCAN is typically 20 to 30% too narrow, by our tests."], "caution": "Some of these results are doubtful; see the notes after them.", "values": {"host_band_gap_eV": 6.33, "stable_charges": [3, 1, 0, -1], "further_charges_may_be_stable": true, "transition_levels": [{"charges": "+3/+1", "above_valence_band_eV": 0.43, "below_conduction_band_eV": 5.9}, {"charges": "+1/0", "above_valence_band_eV": 0.65, "below_conduction_band_eV": 5.68}, {"charges": "0/-1", "above_valence_band_eV": 3.58, "below_conduction_band_eV": 2.75}]}, "structure": {"cell": {"a": 6.569, "b": 8.696, "c": 4.921, "beta": 102.68}, "sites": [["Sc", "4g", 0, 0.3093, 0], ["Ge", "4i", 0.2369, 0, 0.4039], ["O", "2c", 0, 0, 0.5], ["O", "4i", 0.4128, 0, 0.7296], ["O", "8j", 0.2382, 0.1669, 0.2046]], "relaxed_in": "r²SCAN", "starting_structure": "a calculated one from the Open Quantum Materials Database"}, "ground_state": {"method": "r²SCAN", "program": "our DFT code", "energy_above_hull_meV_per_atom": 11, "magnetic_order": "none"}, "notes_on_the_results": {"notes": ["The perfect crystal gains by a distortion that a defect or a carrier set off in another calculation, so it is probably unstable at 0 K, and these numbers are for the undistorted form.", "VASP then ran HSE06 on seven of the defect's structures and on the perfect cell, with the atoms held. Those are the states that were stable in r²SCAN or might become so, and the hybrid hasn't tested any other charge. The valence-band top is the perfect cell's highest level, moved by r²SCAN's step from its k-point to the true top, and the gap of 6.3 eV is HSE06's by our DFT code.", "As the Fermi level rises through the gap, the defect's charge goes from +3 to +1, then 0, then −1. (+3/+1) lies 0.43 eV above the valence-band top and 5.90 eV below the conduction-band bottom. It takes more than one electron at once, but there the charge +2 lies 0.01 eV higher, so near that a negative U isn't shown. (+1/0) lies 0.65 eV above the valence-band top and 5.68 eV below the conduction-band bottom. (0/−1) lies 3.58 eV above the valence-band top and 2.75 eV below the conduction-band bottom.", "Counting from the valence-band top, the study from r²SCAN's energies, in the same gap, has (+3/+2) at 0.58 eV; (+2/+1) at 1.20 eV; (+1/0) at 1.43 eV; (0/−1) at 3.97 eV; (−1/−3) at 6.13 eV.", "At a charge of −1, with four unpaired electrons and 95% of the atoms' spin on one Fe, it has 6 O at 2.09 to 2.24 Å, where Sc had 6 O at 2.07 to 2.18 Å. At a charge of 0, with five unpaired electrons and 88% of the atoms' spin on one Fe, it has 6 O at 1.96 to 2.19 Å, where Sc had 6 O at 2.07 to 2.18 Å. At a charge of +1, with four unpaired electrons and 88% of the atoms' spin on one Fe, it has 6 O at 1.80 to 2.23 Å, where Sc had 6 O at 2.07 to 2.18 Å, and 2 O atoms have moved 0.6 to 0.8 Å off their sites. At a charge of +3, with two unpaired electrons and 71% of the atoms' spin on one Fe, it has 6 O at 1.79 to 2.02 Å, where Sc had 6 O at 2.07 to 2.18 Å, and 3 O atoms have moved 0.7 to 0.8 Å off their sites.", "In HSE06 some of the charge is in a band at a charge of −2, so that state is left out.", "At a charge of −3 at least one starting structure didn't settle, or rearranged the whole cell, and is left out. Where Fe has a partly filled d or f shell, its levels are less sure, since its structures and spins are r²SCAN's, and a hybrid too can misplace such a shell. Not every starting structure settled in the search for a distortion that traps a hole at a charge of −3, so a lower state at a charge of −2 may have been missed.", "In the study in r²SCAN, the last hole at a charge of +3 and +1 is bound hardly more deeply, if at all, than one that traps itself in the perfect crystal, which gains 1.42 eV with its self-interaction avoided. So it may belong or pass to the host, and those charges may not be stable. HSE06 often makes so wide a gap too narrow, by a few tenths of an eV or, in the widest, by over 2 eV, so levels may lie further from one edge or both than is given, and one just inside the true gap may be missed.", "The remaining notes are on the crystal's structure and ground state.", "The crystal lies 11 meV per atom above another structure of this formula, one from the Materials Project in space group Fd-3m."]}, "run_times": {"this_property": ["Our DFT code, r²SCAN single point (11 atoms, 80 k-points): 5 s on 4 vCPUs (AMD EPYC).", "Our DFT code, HSE06 single point with band energies (11 atoms, 48 k-points, bands at 2 k-points): 27 s on 16 vCPUs (AMD EPYC).", "Our DFT code, r²SCAN single point with band energies (11 atoms, 144 k-points, bands at 4 k-points): 7 s on 4 vCPUs (AMD EPYC).", "Our DFT code, r²SCAN DFPT Γ-point phonons, permittivity and Born charges with their ground state (11 atoms, 80 k-points, further k-points of its own for the field's response): 20 s on 16 vCPUs (AMD EPYC).", "pydefect, finite-size charge corrections, 51 runs: 2 to 6 s each on 4 vCPUs (AMD EPYC), summing to 2.3 min.", "Its runs, timed or not, include those on the perfect crystal, and the semilocal search for the defect's structures."]}}